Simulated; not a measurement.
{"formula": "LaPt3As", "space_group": "P4/nmm", "property": "orbital make-up of the electronic states", "method": {"name": "r²SCAN, with Löwdin's projections of the states", "program": "our DFT code", "known_error": "In our tests on 61 crystals, our DFT code and VASP agreed within 0.05 eV on a centre and 1 point on a share nine times in ten, but another choice of orbitals often changes a share by 10 to 60% of itself, and typically moves a centre by 0.1 eV, or by 0.3 for an early metal's d and 0.7 for a metal's p."}, "notes": ["Our DFT code projects the states on free atoms' orbitals, made orthogonal by Löwdin's method, and our own script averages over energy, so counts and shares are approximate.", "A shell's centre is the mean energy of the middle 80% of its filled states, over all its element's atoms, and its marks are the means around their 10% and 90% points. Its count includes its share of the bonds, so a formally empty shell has one too.", "Energies are from the Fermi level, and states are counted down to −12 eV, or −17 for La 5d, As 4s and As 4p. A shell may have gaps between its marks, so its centre is a mean and needn't be a level. Weight in a distant band can pull a mark far out, and the centre too.", "Densities of states are of both spins, and are converged to about 5%, except beside narrow peaks and in dips. Those at the Fermi level are averaged over about 0.1 eV, so beside a steep edge they take in its tail.", "The rest of the states lies in shells that aren't named, such as most elements' outer s, or in no orbital, as between the atoms. Most metals' empty p shells aren't projected on, so their neighbours' counts and shares take in part of that weight.", "The d shell of La is wide enough to take in part of the neighbours' states, so its weight in the filled states and at the Fermi level can be too high.", "The f shell of La is empty in the free atom, so its count is mixed in from other states, and its weight in the filled states and at the Fermi level depends much on the projection.", "These states are calculated without spin–orbit coupling, which would split Pt 5d."], "structure": {"origin_choice": 2, "cell": {"a": 5.828, "c": 5.694}, "sites": [["La", "2a", 0.75, 0.25, 0], ["Pt", "2c", 0.25, 0.25, 0.1617], ["Pt", "4e", 0, 0, 0.5], ["As", "2c", 0.25, 0.25, 0.7415]], "relaxed_in": "r²SCAN", "starting_structure": "a calculated one, made by putting other elements into a structure from the Materials Project or the Crystallography Open Database and relaxing it with the learned potential PET-OMat"}, "values": {"filled_shells": {"La 5d": {"electrons_per_atom": 2.0, "centre_eV": -3.44, "lower_mark_eV": -7.4, "upper_mark_eV": -0.7}, "La 4f": {"electrons_per_atom": 0.2, "centre_eV": -2.38, "lower_mark_eV": -4.9, "upper_mark_eV": -0.4}, "Pt 5d": {"electrons_per_atom": 8.9, "centre_eV": -3.48, "lower_mark_eV": -5.6, "upper_mark_eV": -1.5}, "As 4s": {"electrons_per_atom": 1.5, "centre_eV": -12.58, "lower_mark_eV": -13.4, "upper_mark_eV": -6.5}, "As 4p": {"electrons_per_atom": 3.5, "centre_eV": -5.06, "lower_mark_eV": -7.3, "upper_mark_eV": -1.2}}, "states_at_the_fermi_level_per_eV_per_atom": 0.36, "mean_states_per_eV_per_atom_in_ranges_from_the_fermi_level": {"−1.5 to 0 eV": 0.46, "−0.3 to 0 eV": 0.43, "0 to 0.3 eV": 0.35, "0 to 1.5 eV": 0.5}, "shares_at_the_fermi_level_percent": {"Pt 5d": 38, "La 5d": 22, "As 4p": 13, "La 4f": 3, "As 4s": 2, "the rest": 22}, "states_at_the_fermi_level_per_eV_per_atom_of_its_element": {"La 5d": 0.4, "La 4f": 0.061, "Pt 5d": 0.23, "As 4s": 0.033, "As 4p": 0.24}}, "ground_state": {"method": "r²SCAN", "program": "our DFT code", "energy_above_hull_meV_per_atom": 36, "magnetic_order": "none"}, "notes_on_the_results": {"notes": ["Within 1.5 eV of the Fermi level the density of states, per eV and atom and averaged over about 0.1 eV, is highest (0.94) at the lower end of that range. Within 1.5 eV of the Fermi level it is lowest (0.26) at −0.80 eV."]}, "run_times": {"this_property": ["Our DFT code, r²SCAN single point with density of states (10 atoms, 6×6×6 k-mesh, 1,452-point k-mesh for the density of states): 21 s on 16 vCPUs (AMD EPYC)."]}}